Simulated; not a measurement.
{"formula": "V4GeSiN2", "space_group": "P-6m2", "property": "Bader charges", "method": {"name": "r²SCAN, with Bader's analysis of the density", "program": "our DFT code", "known_error": "In our tests on over 100 crystals, our DFT code's and VASP's mean charges of an element differed by 0.01 e in the median, and by about 0.3 e at most, in perchlorates, where our DFT code's match a calculation with all the electrons."}, "notes": ["A Bader charge is not an oxidation state: in a salt it's usually smaller, and in an alloy it also counts how the atoms share the space.", "Our own script averages the atoms' charges, and gives any maximum of the density on a bond between two like atoms of a non-metal or metalloid to those atoms.", "Electrons between the atoms, as in an electride, count as an atom's unless the density has a maximum there.", "The remaining notes are on the crystal's structure and ground state.", "r²SCAN can give a metal moments that are too large, or that the real one lacks, and can choose the wrong order."], "structure": {"cell": {"a": 2.963, "c": 12.178}, "sites": [["V", "2g", 0, 0, 0.3406], ["V", "2h", "1/3", "2/3", 0.1663], ["Ge", "1a", 0, 0, 0], ["Si", "1d", "1/3", "2/3", 0.5], ["N", "2i", "2/3", "1/3", 0.2523]], "relaxed_in": "r²SCAN", "starting_structure": "a calculated one from the Open Quantum Materials Database"}, "values": {"mean_charges_e": {"V": 1.27, "Ge": -0.81, "Si": -0.82, "N": -1.74}, "mean_basin_volumes_Å3": {"V": 9.1, "Ge": 18.6, "Si": 17.8, "N": 9.9}}, "ground_state": {"method": "r²SCAN", "program": "our DFT code", "energy_above_hull_meV_per_atom": 111, "magnetic_order": "ferrimagnetic"}, "run_times": {"this_property": ["Our DFT code, r²SCAN single point with Bader charges (8 atoms, 1,296 k-points, spin-polarised): 2.3 min on 4 vCPUs (Intel Xeon)."]}}